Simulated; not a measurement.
{"property": "how strain changes a hop's barrier", "host": "zinc-blende ZnS", "formula": "ZnS", "defect": "Cl on a site of S paired with a vacancy of S", "symbol": "Cl_S–v_S", "method": "Plane-wave PAW DFT, in a supercell of 256 sites with one k-point away from Γ, Gaussian smearing of 0.01 eV and no symmetry, at 0 K and without vibrations, dispersion or spin–orbit coupling. The starts are the lowest form and the highest saddle of the lowest path for long-range travel that a search with elastic bands had found in r²SCAN, without strain and with an older build. That path keeps the vacancy within 5.3 Å of the guest. r²SCAN relaxed the atoms to 0.005 eV/Å without strain, and to 0.01 at each strain of the series. The saddle, to twice those forces, came from a minimum-mode search that tested its curvature and order once but not its ends, and was mostly followed by relaxations across that mode and our own Newton steps along it. HSE06 and PBEsol each moved the atoms again, without strain. Each method has its own lattice and elastic constants, and its cutoff's middle is 450 eV in r²SCAN, 390 eV in HSE06 and 390 eV in PBEsol. Each relaxed cell was searched for lower electronic states. A strained one starts from the unstrained structure and magnetic order, so another form may come lower under strain. Dipoles come from the stress less the perfect supercell's, averaged over the defect's own symmetry. Charged formation energies have Kumagai and Oba's correction, with r²SCAN's static permittivity and its slope in the strain. Their dipoles take the band edge's own slope, in place of the program's estimated offset. A barrier is a plain difference of energies.", "known_error": "This kind missed its check against measurements. The main methods missed five measured migration volumes, all small, by 93% of their mean size on average. Only one was in a host with a gap, germanium, where r²SCAN has the right sign but over twice the size. No saddle's anisotropy was checked. A migration volume can depend on the supercell's size, mostly in oxides and Ge. In r²SCAN a larger supercell changed 13 of 77 migration volumes by over 10% and 0.5 Å³, with a median of 19% among those. Ten of them were among the 32 in oxides, and two among the five in Ge.", "definitions": "Strain and stress are positive in tension. The conventional cell's a lies along x and its b in the plane of x and y, and tensors are listed as xx, yy, zz, yz, xz and xy. The elastic dipole is minus the formation energy's slope in the strain, with the atoms' chemical potentials fixed. The relaxation volume is that energy's slope in the pressure, where 1 Å³ is 6.24 meV/GPa. It's the crystal's change of volume at a fixed number of sites. An atom's listed neighbours are only its nearest, and may leave out bonds that are over about a tenth longer. So these volumes and the series leave out the new site that a vacancy's atom may take elsewhere, which its formation volume and enthalpy would include. A charged defect's values depend on where its electrons go, and have the Fermi level tied to the valence band's top unless they name the conduction band. Where a strain splits either edge, dipoles and slopes take its mean. The barrier is the saddle's energy over the lowest form's, which needn't lie beside it, and leaves out the defect's formation. The migration dipole is the saddle's less the mean over the lowest form's orientations, and a positive migration volume means that pressure raises the barrier. Under biaxial strain the crystal is a film on the named plane with a free face, and under uniaxial stress a bar along the named direction with free sides, both by linear elasticity. Slopes are for the printed orientation under each equivalent plane or direction. The series takes at each sign the one that lowers the energy most, as if the defect could turn, and does so for the form and the saddle separately, so it gives the easiest copy of this hop, which needn't be enough for long-range travel. The barrier's slopes hold only while a strain splits the lowest form's orientations by less than kT.", "notes": ["Another saddle on the path lay within 0.15 eV of this one, and could become the highest under strain.", "Another form lay within 0.15 eV of the lowest, and could fall below it under strain.", "This charge needn't be the stable one at a given Fermi level.", "At a biaxial strain of -2% in r²SCAN, the saddle may have changed its form, as an atom moved 0.35 Å."], "host_crystal": {"space_group": "F-43m", "a_b_c_Å": {"r²SCAN": [5.39, 5.39, 5.39], "HSE06": [5.425, 5.425, 5.425], "PBEsol": [5.357, 5.357, 5.357]}, "volume_per_atom_Å3": {"r²SCAN": 19.58, "HSE06": 19.96, "PBEsol": 19.21}, "bulk_modulus_GPa": {"r²SCAN": 79, "HSE06": 75, "PBEsol": 79}, "elastic_constants_in_r²SCAN_GPa": {"C11": 107, "C12": 64, "C44": 50}, "band_gap_eV": {"r²SCAN": 2.71, "HSE06": 3.28, "PBEsol": 2.09}, "gap_under_pressure_meV_per_GPa": {"r²SCAN": 58.5, "HSE06": 63.2, "PBEsol": 54.6}}, "lowest_form": {"charge": 1, "net_spin_μB": 0, "structure_in_r²SCAN": {"point_group_within_0.04_Å": "1", "in_words": "One Cl has 3 Zn at 2.46 to 2.51 Å, and lies on a site of S, which in the perfect crystal has 4 neighbours at a mean 2.33 Å. A site of S, which in the perfect crystal has 4 neighbours at a mean 2.33 Å, is empty, with 1 Zn at 1.53 Å, 1 Zn at 1.93 Å, 1 Zn at 2.14 Å and 1 Zn at 2.73 Å from its middle. The host's other largest moves are Zn by 0.97 Å, Zn by 0.44 Å and Zn by 0.40 Å.", "nearest_atoms_Å": ["Cl 1.35 -1.36 -0.02", "Zn -0.56 0.79 1.20", "Zn -0.19 2.53 -0.97", "Zn -2.53 2.64 1.27", "Zn -0.08 -2.81 -1.40", "Zn 2.79 0.11 -1.42", "Zn 2.80 -2.79 1.45", "Zn -2.95 -0.22 -1.54"]}, "Bader_charges_and_volumes_in_r²SCAN": "Cl -0.66 e and 27.4 Å³; the perfect host's S -0.97 e and 26.1 Å³; the perfect host's Zn +0.97 e and 13.1 Å³", "elastic_dipole_eV": {"r²SCAN": [-3.2, -3.6, -5.1, 3.5, 1.1, 0.3], "HSE06": [-2.2, -2.6, -3.9, 3.4, 0.9, 0.3], "PBEsol": [-3.8, -4.2, -5.7, 3.1, 1.1, 0.2]}, "relaxation_volume_Å3": {"r²SCAN": -8.1, "HSE06": -6.2, "PBEsol": -9.3}, "relaxation_volume_with_the_Fermi_level_at_the_conduction_band_Å3": {"r²SCAN": 1.3, "HSE06": 3.9, "PBEsol": -0.6}}, "saddle": {"charge": 1, "net_spin_μB": 0, "structure_in_r²SCAN": {"point_group_within_0.04_Å": "1", "in_words": "One Cl has 2 Zn at 2.39 to 2.41 Å and 2 Zn at 2.71 to 2.72 Å, and lies 0.30 Å from a site of S, which in the perfect crystal has 4 neighbours at a mean 2.33 Å. One S lies between the sites, with 3 Zn at 2.26 to 2.29 Å. One Zn lies between the sites, with 1 S at 2.26 Å, 1 Zn at 2.43 Å, 1 S at 2.44 Å and 1 Zn at 2.62 Å. A site of S, which in the perfect crystal has 4 neighbours at a mean 2.33 Å, is empty, with 2 Zn at 2.26 to 2.31 Å and 1 Zn at 2.52 Å from its middle. A site of S, which in the perfect crystal has 4 neighbours at a mean 2.33 Å, is empty, with 3 Zn at 2.90 to 2.92 Å from its middle. A site of Zn, which in the perfect crystal has 4 neighbours at a mean 2.33 Å, is empty, with 1 S at 2.34 Å and 1 Cl at 2.45 Å from its middle. The host's other largest moves are Zn by 0.58 Å, Zn by 0.57 Å, Zn by 0.57 Å and Zn by 0.56 Å.", "nearest_atoms_Å": ["S -1.32 0.59 -0.09", "Zn 0.88 0.94 -0.46", "Cl 1.77 -1.61 -0.80", "Zn -2.24 0.01 -2.09", "Zn -2.25 2.60 0.51", "S 1.84 1.40 1.73", "Zn 3.32 -2.82 0.56", "Zn 0.36 -2.77 -2.37", "Zn 0.86 2.59 -2.25", "Zn 2.86 0.49 -2.12", "Zn -2.62 -2.93 0.10", "Zn -2.59 0.39 3.41", "Zn 0.81 -2.98 3.48"]}, "Bader_charges_and_volumes_in_r²SCAN": "Cl -0.66 e and 27.4 Å³; S -0.97 e and 30.3 Å³; Zn +0.41 e and 16.2 Å³", "elastic_dipole_eV": {"r²SCAN": [13.0, 10.1, 9.5, -0.1, -3.2, 5.6], "HSE06": [13.0, 10.6, 10.0, -0.1, -3.1, 5.5], "PBEsol": [12.3, 9.9, 9.3, -0.3, -2.8, 5.2]}, "relaxation_volume_Å3": {"r²SCAN": 22.1, "HSE06": 23.9, "PBEsol": 21.3}, "relaxation_volume_with_the_Fermi_level_at_the_conduction_band_Å3": {"r²SCAN": 31.5, "HSE06": 34.1, "PBEsol": 30.1}}, "hop": {"largest_moves_between_its_ends": "Cl by (-2.7, 0.0, 2.8) Å, S by (0.0, 2.4, -2.5) Å and Zn by (1.1, -0.9, -0.6) Å", "barrier_eV": {"r²SCAN": 2.65, "HSE06": 2.5, "PBEsol": 2.48}, "migration_dipole_eV": {"r²SCAN": [17.0, 14.1, 13.4, -0.1, -3.2, 5.6], "HSE06": [15.9, 13.6, 12.9, -0.1, -3.1, 5.5], "PBEsol": [16.9, 14.5, 13.9, -0.3, -2.8, 5.2]}, "migration_volume_Å3": {"r²SCAN": 30.2, "HSE06": 30.2, "PBEsol": 30.7}, "slopes_of_the_barrier": {"meV_per_%_of_biaxial_strain": {"(0 0 1)": {"r²SCAN": -150, "HSE06": -143, "PBEsol": -146}, "(0 1 0)": {"r²SCAN": -135, "HSE06": -129, "PBEsol": -132}, "(1 0 0)": {"r²SCAN": -73, "HSE06": -77, "PBEsol": -79}}, "meV_per_%_of_strain_under_uniaxial_stress": {"[1 1 0]": {"r²SCAN": -132, "HSE06": -127, "PBEsol": -125}, "[1 -1 0]": {"r²SCAN": -23, "HSE06": -19, "PBEsol": -24}, "[1 0 -1]": {"r²SCAN": -101, "HSE06": -96, "PBEsol": -95}, "[0 1 1]": {"r²SCAN": -36, "HSE06": -38, "PBEsol": -38}, "[0 1 -1], [1 0 1]": {"r²SCAN": -39, "HSE06": -37, "PBEsol": -42}}}, "classical_rates_with_an_assumed_prefactor_of_1e13_per_s": {"at_400_°C": {"log10_of_hops_per_s": {"r²SCAN": -6.8, "HSE06": -5.7, "PBEsol": -5.6}, "factor_at_1_GPa_of_pressure": {"r²SCAN": 0.039, "HSE06": 0.039, "PBEsol": 0.037}, "range_of_the_methods_in_decades": 1.3}}}, "agreement_of_the_methods": "Each of the defect's volumes and slopes has 3 methods. Of the 13 that aren't close to zero, they differ on the sign of 1 (the volume of the lowest form at the conduction band), and their range is a median 8% of the largest size.", "series_in_r²SCAN": {"hydrostatic_pressure": {"volume_change_%": [-1.5, 0.0, 1.5], "pressure_GPa": [1.22, 0.0, -1.14], "lowest_form": {"mean_distance_from_Cl_to_its_3_nearest_Zn_Å": [2.477, 2.486, 2.496], "mean_distance_from_an_empty_site_of_S_to_its_neighbours_Å": [2.039, 2.083, 2.126]}, "saddle": {"mean_distance_from_Cl_to_its_2_nearest_Zn_Å": [2.363, 2.401, 2.424], "mean_distance_from_an_empty_site_of_S_to_its_neighbours_less_any_that_has_left_its_site_Å": [2.626, 2.635, 2.658]}, "barrier_eV": [2.892, 2.65, 2.434]}, "biaxial_strain_on_(0 0 1)_unless_another_is_named": {"strain_%": [-2.0, -1.0, 0.0, 1.0, 2.0], "stress_GPa": [-2.03, -0.98, 0.0, 0.92, 1.78], "volume_change_per_unit_strain": 0.8, "lowest_form": {"plane": ["(1 0 0)", "(1 0 0)", null, "(0 0 1)", "(0 0 1)"], "mean_distance_from_Cl_to_its_3_nearest_Zn_Å": [2.471, 2.479, 2.486, 2.488, 2.491], "mean_distance_from_an_empty_site_of_S_to_its_neighbours_Å": [2.04, 2.059, 2.083, 2.1, 2.118]}, "saddle": {"plane": ["(1 0 0)", "(1 0 0)", null, "(0 0 1)", "(0 0 1)"], "mean_distance_from_Cl_to_its_2_nearest_Zn_Å": [2.365, 2.369, 2.401, 2.406, 2.412], "mean_distance_from_an_empty_site_of_S_to_its_neighbours_less_any_that_has_left_its_site_Å": [2.622, 2.638, 2.635, 2.648, 2.662]}, "barrier_eV": [2.884, 2.762, 2.65, 2.524, 2.396]}, "uniaxial_stress_along_[1 1 0]_unless_another_is_named": {"strain_%": [-1.0, 0.0, 1.0], "stress_GPa": [-0.99, 0.0, 0.96], "volume_change_per_unit_strain": 0.41, "lowest_form": {"direction": ["[0 1 -1]", null, "[0 1 1]"], "mean_distance_from_Cl_to_its_3_nearest_Zn_Å": [2.479, 2.486, 2.486], "mean_distance_from_an_empty_site_of_S_to_its_neighbours_Å": [2.079, 2.083, 2.102]}, "saddle": {"direction": ["[1 -1 0]", null, "[1 1 0]"], "mean_distance_from_Cl_to_its_2_nearest_Zn_Å": [2.397, 2.401, 2.402], "mean_distance_from_an_empty_site_of_S_to_its_neighbours_less_any_that_has_left_its_site_Å": [2.626, 2.635, 2.641]}, "barrier_eV": [2.713, 2.65, 2.543]}}, "run_times": ["r²SCAN relaxation and search for lower states of the perfect supercell, in the DFT code (256 atoms): 191 s on 32 vCPUs (AMD EPYC).", "r²SCAN relaxation and search for lower states, in the DFT code (255 atoms): 209 s on 32 vCPUs (AMD EPYC).", "r²SCAN relaxations and searches for lower states under strain of the perfect supercell, in the DFT code, 7 runs (256 atoms): 303 to 923 s each on 32 vCPUs (AMD EPYC, Intel Xeon).", "r²SCAN relaxations and searches for lower states under strain, in the DFT code (255 atoms): 3,410 s on 32 vCPUs (Intel Xeon).", "r²SCAN saddle search and search for lower states, in the DFT code (255 atoms): 994 s on 32 vCPUs (Intel Xeon).", "r²SCAN saddle searches and searches for lower states under strain, in the DFT code (255 atoms): 2,562 s on 32 vCPUs (AMD EPYC).", "HSE06 relaxation and search for lower states of the perfect supercell, in the DFT code (256 atoms): 50 s on one H200.", "HSE06 relaxation and search for lower states, in the DFT code (255 atoms): 57 s on one H100.", "HSE06 saddle search and search for lower states, in the DFT code (255 atoms): 64 s on one H100.", "PBEsol relaxation and search for lower states of the perfect supercell, in the DFT code (256 atoms): 278 s on 16 vCPUs (Intel Xeon).", "PBEsol relaxation and search for lower states, in the DFT code (255 atoms): 215 s on 16 vCPUs (AMD EPYC).", "PBEsol saddle search and search for lower states, in the DFT code (255 atoms): 243 s on 16 vCPUs (Intel Xeon)."]}